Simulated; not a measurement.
{"formula": "LiTi2O4", "space_group": "Fd-3m", "property": "sound speeds, the Debye temperature, and rough estimates of the thermal conductivity", "method": {"name": "Christoffel's equation for sound, starting from the crystal as relaxed in revPBE+D3", "program": "dft", "run_in": "revPBE+D3", "by_quantity": ["Debye temperature, longitudinal speed of sound, transverse speed of sound: revPBE+D3, from the elastic constants"], "in_general": "The elastic constants, from strained cells in the ground state's own method, give the speeds and the Debye temperature. Cahill's model gives the conductivity of a glass, and Slack's formula a rough one for the crystal, with no scattering calculated and the anharmonicity guessed from Poisson's ratio. In our test on 51 measured crystals, with r²SCAN's elastic constants, Slack's was typically off by a factor of 2.6, either way. The ground state's own program gives the stresses. Our own scripts fit the elastic constants to them, and apply the published formulas."}, "values": {"longitudinal_sound_speed_of_a_polycrystal_in_km/s": 7.72, "shear_sound_speed_of_a_polycrystal_in_km/s": 4.17, "Debye_mean_of_the_sound_speeds_in_km/s": 4.62, "highest_sound_speed_in_any_direction_in_km/s": 8.13, "lowest_sound_speed_in_any_direction_in_km/s": 3.47, "acoustic_impedance_of_a_polycrystal_in_MRayl": 29.5, "Debye_temperature_from_the_elastic_constants_in_K": 631, "least_lattice_thermal_conductivity_at_300_K_by_Cahill's_model_in_W/(m_K)": 1.42, "lattice_thermal_conductivity_at_300_K_by_Slack's_formula_in_W/(m_K)": null}, "structure": {"origin_choice": 2, "cell": {"a": 8.342}, "sites": [["Li", "8a", 0.125, 0.125, 0.125], ["Ti", "16d", 0.5, 0.5, 0.5], ["O", "32e", 0.2609, 0.2609, 0.2609]], "relaxed_in": "revPBE+D3", "starting_structure": "a measured one from the Crystallography Open Database"}, "notes_on_the_results": {"notes": ["Sound, from the elastic constants by the DFT code's revPBE+D3: in a polycrystal 7.72 km/s lengthwise and 4.17 in shear, from a bulk modulus of 139 GPa, a shear modulus of 66.3 GPa and a density of 3.81 g/cm³. Its acoustic impedance is 29.5 MRayl.", "The three waves' speeds in km/s are 7.25, 4.71 and 4.71 along a. Over all directions they range from 3.47 to 8.13.", "Debye temperature: 631 K, from a mean speed of 4.62 km/s, which is over the single crystal's directions and weights the slowest waves most.", "Cahill's model gives 1.42 W/(m K) at 300 K for the conductivity that its lattice would have as a glass, which is roughly the least that it could have.", "In revPBE+D3 it is a metal, whose electrons carry and scatter heat, so Slack's estimate is left out."]}, "run_times": {"this_calculation": ["revPBE+D3 relaxation in a fixed cell for the elastic constants, 2 runs (14 atoms, 12×12×12 k-mesh, 5 steps): 2.1 to 2.3 min each on 16 vCPUs (Intel Xeon)."]}}